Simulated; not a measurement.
{"formula": "AgBi(SO4)2", "space_group": "R-3", "property": "electric field gradients and quadrupole couplings", "method": {"name": "r²SCAN", "program": "dft", "known_error": "In our tests on 74 crystals, 83 quadrupole couplings of various elements lay typically 10% from the measured ones, and within 25% four times in five, though small ones can be far off."}, "notes": ["The gradients are for atoms at rest. Vzz is the tensor's principal value of largest size. A coupling is the size of eQVzz/h, for the isotope's tabulated quadrupole moment Q (Stone, IAEA, INDC(NDS)-0833, 2021, and for Bi arXiv:2503.19488). A site's number counts its element's sites in the structure's order. The gradients are calculated with harder PAW data than usual, which can change the gradients at elements other than Bi by about a tenth.", "Spin–orbit coupling is left out, which can move the gradients at and beside Bi. In our tests it moved some heavy elements' by next to nothing, and Bi's in Bi₂Se₃ by over half.", "The remaining notes are on the crystal's structure and ground state.", "r²SCAN puts Cu's and Ag's filled d levels too high, so such a compound's gap is typically 0.8 to 1.5 eV too narrow, and can close.", "With spin–orbit coupling a gap in r²SCAN is usually too narrow, so it needn't be nearer the real one than the gap without."], "structure": {"cell": {"a": 5.037, "c": 21.271}, "sites": [["Ag", "3a", 0, 0, 0], ["Bi", "3b", 0, 0, 0.5], ["S", "6c", 0, 0, 0.2568], ["O", "6c", 0, 0, 0.3247], ["O", "18f", 0.0277, 0.2907, 0.7684]], "relaxed_in": "r²SCAN", "starting_structure": "a calculated one from the Alexandria database"}, "values": {"sites": {"Ag": {"Vzz_1e21_V_per_m2": -1.35, "asymmetry": 0.0}, "Bi": {"Vzz_1e21_V_per_m2": -2.42, "asymmetry": 0.0, "Vzz_axis": "along c", "isotope": "209Bi", "quadrupole_coupling_size_MHz": 24.7, "highest_NQR_line_MHz": 4.11}, "S": {"Vzz_1e21_V_per_m2": -3.45, "asymmetry": 0.0, "isotope": "33S", "quadrupole_coupling_size_MHz": 5.79, "highest_NQR_line_MHz": 2.89}, "O1": {"Vzz_1e21_V_per_m2": 12.2, "asymmetry": 0.0, "isotope": "17O", "quadrupole_coupling_size_MHz": 7.53, "highest_NQR_line_MHz": 2.26}, "O2": {"Vzz_1e21_V_per_m2": 13.6, "asymmetry": 0.33, "isotope": "17O", "quadrupole_coupling_size_MHz": 8.4, "highest_NQR_line_MHz": 2.47}}}, "ground_state": {"method": "r²SCAN", "program": "dft", "energy_above_hull_meV_per_atom": 32, "magnetic_order": "none"}, "notes_on_the_results": {"notes": ["By Löwdin's projections, Bi's p orbital along the axis of Vzz holds 0.45 electrons, and the two across it 0.44 each on average. These counts move charge from anions to cations, so they compare only between sites with like neighbours, and to about 0.03 electron. In our tests an imbalance of under 0.2 electron followed the gradient poorly."]}, "run_times": {"this_property": ["r²SCAN single point with electric field gradients (12 atoms, 256 k-points, 800 eV cutoff): 15 s on 4 vCPUs (AMD EPYC).", "r²SCAN single point (12 atoms, 256 k-points): 11 s on 4 vCPUs (AMD EPYC).", "Together these used 1.7 vCPU-minutes."]}}